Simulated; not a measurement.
{"film": "amorphous In–Ga–Zn oxide (In:Ga:Zn = 1:4:1)", "defect": "one added H", "method": "Plane-wave PAW DFT in VASP 6.6.1, with the potentials In_d, Ga_d_GW, Zn, O and H, at 450 eV, in a periodic amorphous cell of about 72 metal atoms, made self-consistent at the one k-point (¼, ¼, ¼). Each run begins with a rough one in PBEsol, which in a charged cell gives a BRMIX warning, as it starts from neutral atoms. Every run is a single point at a structure that r²SCAN relaxed in our DFT code, in a cell that a learned potential had quenched. A defect's structure is a minimum from a search about one site. It needn't be the lowest there, nor its charge the stable one. The cell has one defect for about 100 O, and a uniform background cancels any charge. Its O are matched to the perfect film's by the least movement, which also names any vacant site, and a distance from the defect is from the nearest of that site and its H. r²SCAN and LAK are meta-GGAs, and HSE06 is a screened hybrid. A shift is a core electron's binding energy, as XPS sees it, less its element's mean in the perfect cell. An initial-state shift has no hole, and is that of the depth of r²SCAN's 1s level, for the metals too. A shift with the hole comes from the cost in total energy of taking an electron from one atom's O 1s, In 3d, Ga 2p or Zn 2p shell and out of the cell, while the valence electrons relax, without spin, and the atoms and the other core electrons are held. That cost less the 1s level's depth is set against its mean over eight O, or two atoms of that metal, drawn at random from the perfect cell, and the difference is added to the initial-state shift. A defect's cell is aligned with the perfect one on the levels of the half of the atoms that lie furthest from the defect. The atoms described are any hydroxyl's O, the nearest metal to any H on metal and, where electrons are trapped, the nearby metal or pair of metals whose spheres gain most s electrons in r²SCAN. Beside an H, those must also match the metals that hold the electrons in our DFT code. If that leaves no O or no metal, the most changed one is added, which is that within 4 Å whose 1s level the defect moves most, up or down. In, Ga and Zn count as bonded to O within 2.65, 2.35 and 2.5 Å, and to H within 2.45, 2.2 and 2.25, and H to O within 1.3.", "film's_making": "The film is modelled by 8 cubic, periodic and stoichiometric cells of 174 atoms, with no surface and no hydrogen of their own. A learned potential cooled each from a melt, at 10 K/ps from 1,900 to 700 K, at no pressure. r²SCAN relaxed the cells to zero pressure, though a cube keeps a shear stress of about 1 GPa, and aged them: it put a vacancy (neutral, and +2) or a proton at each O, or a hydride beside each metal atom, relaxed, undid that and relaxed again, and kept any form that was over 0.04 eV lower with no O–O or metal–metal bond. A wider search can still find lower ones. A sputtered or ALD film isn't made so, and its structure may differ.", "known_errors": "An initial-state shift can have the wrong sign beside a defect: in our first 450 or so defects, r²SCAN's hole added 0.4 to 1.0 eV at a hydroxyl, and took 0.3 to 1.0 eV from a metal with trapped electrons, 0.2 ± 0.1 from a hydride's metal and 0.1 ± 0.2 from an O beside a vacancy. Beside a charged defect that was alone, with no free carriers, the shifts would be roughly 0.2 eV higher for each positive charge and lower for each negative one, which can be 100% of them, and that isn't added. The few drawn atoms leave the zero of the shifts with a hole unsure by about 0.04 eV, or 8% of a shift of 0.5 eV. In five defects' cells, a cutoff of 600 eV or four k-points moved r²SCAN's shifts by at most 0.01 eV, or 2% of their mean size. Between gases, such shifts were within about 5% of those of PySCF with all electrons, though each metal had only two or three gases. No larger cell was tried, and no second code has repeated a film.", "lab_check": "Against hydroxyls' measured O 1s shifts in eight crystalline hydroxides and oxyhydroxides, r²SCAN's were 14% (0.16 eV) off on average, mostly too small, which passes our bar of 25%. LAK's and HSE06's were 12% off. In amorphous InGaZnO₄, ZnGa₂O₄ and ZnAl₂O₄, seven separations of O 1s from a metal's line, less the same in that metal's own oxide, were 92% (0.23 eV) off in r²SCAN, which misses that bar, though the sources themselves scatter by 0.1 to 0.3 eV. The shifts of metal–metal bonds in GaSe and InSe had the right sign and were 33% too small, but are too few for a test. No shift at a vacancy or a hydride was checked.", "series": "XPS shifts: added H atoms in amorphous In–Ga–Zn oxide (In:Ga:Zn = 1:4:1)", "cell": {"name": "cell 2, site 75", "atoms_with_no_defect": "In12 Ga48 Zn12 O102", "side_Å": 12.82, "film's_density_g/cm³": 5.53}, "charge": "−1", "hydrogen_is": "a hydroxyl", "atoms_within_4_Å_of_the_defect_or_described_below,_by_their_numbers_in_this_cell,_xyz_in_Å": "H 174: 0.00 0.00 0.00; O 97: 0.10 0.10 0.98; O 115: -0.23 -0.35 -1.63; Ga 58: -0.61 1.75 1.76; In 8: -1.52 -1.18 1.90; In 9: 2.66 0.50 -0.57; O 150: -1.48 2.41 0.19; In 6: -1.88 -1.57 -1.48; O 113: -1.25 -2.55 0.36; O 133: -2.88 -0.39 0.28; Zn 62: -0.73 1.34 -2.49; O 163: 0.58 2.49 -1.66; In 11: 1.47 -1.30 -2.49; O 135: 1.14 2.39 2.02; O 75: 1.42 -2.87 -0.99; O 119: -1.31 0.60 3.08; Ga 41: -3.18 1.44 -0.36; O 168: 3.38 0.36 1.43; Ga 57: 2.30 1.06 2.71; Ga 27: -0.15 -3.70 -0.52; O 152: -2.78 1.30 -2.21; Ga 44: -0.46 3.85 -0.94", "about_this_form": ["Its H is bonded as at charge +1, and metals nearby trap the two further electrons. Except in Ga-rich films with no In, such forms nearly always lie over their site's form at +1 in HSE06, even with the Fermi level at the conduction edge.", "The film doesn't go back once this defect is undone, so its changes include a lasting rearrangement."], "atoms": [{"line": "O 1s of atom 97", "is": "a hydroxyl's O", "neighbours_(and_how_many_O_each_metal_has)": "Ga at 1.96 Å (5 O), In at 2.26 Å (6 O); H at 0.993 Å", "from_the_defect_Å": 0.99, "in_the_perfect_film": "Ga at 1.93 Å (5 O), In at 2.11 Å (6 O), In at 2.27 Å (6 O)", "moved_from_there_Å": 0.22, "initial-state_shift_in_r²SCAN_eV": -0.39, "of_which_the_change_from_the_perfect_film_eV": 0.55, "shift_with_the_hole_eV": {"r²SCAN": -0.06, "LAK": 0.03, "HSE06": -0.1}}, {"line": "In 3d of atom 9", "is": "a metal with a share of the trapped electrons", "neighbours": "O at 2.10, 2.13 and 2.59 Å; nearest metal In at 2.88 Å", "from_the_defect_Å": 2.77, "in_the_perfect_film": "O at 2.06, 2.11, 2.14, 2.20, 2.28 and 2.62 Å; nearest metal Ga at 3.01 Å", "moved_from_there_Å": 1.02, "s_electrons_gained_in_r²SCAN": 0.28, "initial-state_shift_in_r²SCAN_eV": 0.23, "of_which_the_change_from_the_perfect_film_eV": 0.65, "shift_with_the_hole_eV": {"r²SCAN": -0.32, "LAK": -0.29, "HSE06": -0.33}}], "other_atoms_within_4_Å": {"columns": "the atom (and its neighbours), its distance from the defect in Å, its initial-state shift in r²SCAN, and the change in that from the perfect film, in eV", "rows": ["O 115 (In2Zn, was In2Ga) 1.68 -0.70 -0.04", "Ga 58 (5 O) 2.56 -0.17 0.07", "In 8 (6 O) 2.70 -0.47 -0.18", "O 150 (Ga4) 2.84 0.01 -0.10", "In 6 (6 O, was 5 O) 2.86 -0.29 -0.65", "O 113 (In2Ga) 2.87 -0.76 -0.43", "O 133 (In2Ga2) 2.92 0.24 -0.33", "Zn 62 (4 O, was 5 O) 2.92 -0.21 -0.29", "O 163 (Ga2Zn, was InGa2Zn) 3.05 -0.89 -0.63", "In 11 (5 O, was 6 O) 3.17 -0.03 0.29", "O 135 (Ga3, was InGa3) 3.33 0.44 -0.09", "O 75 (InGa2) 3.35 -0.11 0.01", "O 119 (InGaZn) 3.40 -0.48 -0.20", "Ga 41 (5 O) 3.51 0.15 -0.11", "O 168 (InGaZn) 3.68 -0.04 0.27", "Ga 57 (4 O) 3.71 -0.11 0.16", "Ga 27 (4 O) 3.74 -0.41 -0.12", "O 152 (Ga2Zn2) 3.78 0.20 -0.43", "Ga 44 (5 O) 3.99 -0.17 -0.30"]}, "initial-state_shifts_in_r²SCAN_of_the_cell's_101_O_other_than_a_hydroxyl's": {"mean_change_from_the_perfect_film_of_the_10_within_4_Å_eV": -0.2, "greatest_eV": {"here": 1.35, "at_the_same_sites_in_the_perfect_film": 1.29}, "number_over_+0.8_eV": {"here": 1, "at_the_same_sites_in_the_perfect_film": 1}}, "rough_addition_to_the_shifts_beside_the_defect_if_it_were_alone,_with_no_background_or_free_carriers,_as_a_point_charge_in_the_film's_calculated_static_permittivity_eV": -0.22, "mean_seconds_for_one_hole_on_16_vCPUs,_with_the_last_two_starting_from_r²SCAN's_orbitals": {"the start in PBEsol": 506, "r²SCAN": 704, "LAK": 686, "HSE06": 4000}, "run_times": ["r²SCAN ground state, with core levels and field gradients, in VASP, 2 runs (174 to 175 atoms): 642 to 726 s each on 16 vCPUs (AMD EPYC).", "single points with a core hole in r²SCAN, then LAK, then HSE06, in VASP, 2 runs (175 atoms): 4,742 to 7,053 s each on 16 vCPUs (AMD EPYC).", "LAK ground state, with core levels and field gradients, in VASP (175 atoms): 976 s on 16 vCPUs (AMD EPYC).", "HSE06 ground state, with core levels and field gradients, in VASP (175 atoms): 2,049 s on 16 vCPUs (Intel Xeon)."]}